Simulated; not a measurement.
{"series": "Si2H6* → SiH3SiH2* + H* on Mo₃Si(110)", "what_changes": "the layer that covers the face", "about": "These values are gathered from the members' own records, and the series may have further members that aren't given here. A pair of members is compared in the methods that have both. The methods disagree on it if two put it in opposite orders, each by more than any stated margin, and it's otherwise too close to tell if one is within that margin. Signs are counted likewise. A percentage is null where the mean size is within the margin. Agreement between methods doesn't show that they're right.", "quantities": [{"quantity": "the top above the free molecule, in eV", "methods_and_checks": ["Plane-wave PAW DFT. rev-vdW-DF2 made the structures and vibrations, from starts that learned potentials proposed, and r²SCAN+rVV10, optB88-vdW and RPBE are single points on those structures. optB88-vdW is close kin to rev-vdW-DF2, so their agreement shows little. RPBE has no dispersion, so it binds large fragments too weakly, to the slab and to each other. A star marks what is adsorbed. Energies are electronic, with no zero-point energy unless they say so. PET-MAD ran with D3 dispersion. A covered cell keeps its whole layer, and no barrier to getting through that is counted. Against 15 barriers of small molecules on Ru, Rh, Ir and NiAl, derived from measurements (three are those of functionals that match molecular beams, one of them RPBE), the mean absolute error was 0.41 eV (46% of the mean size) in rev-vdW-DF2, 0.50 (55%) in r²SCAN+rVV10, 0.35 (39%) in optB88-vdW and 0.16 (18%) in RPBE. On average rev-vdW-DF2 put the 7 from the gas 0.56 eV (77%) too low, the 5 splittings on the surface 0.29 eV (31%) too low and the 3 recombinations 0.28 eV (22%) too high. In rev-vdW-DF2, 29 differences between them of over 0.2 eV (0.87 on average) were 58% off, and 86% had the right sign. So rev-vdW-DF2 missed our pass mark (0.2 eV and 25%, with differences under 50% off and 85% right in sign). RPBE met it. Trends between faces are barely tested. No measured case had a halogen, a precursor or a large ligand, or was on Mo or a silicide. That check is of clean faces. Among spectators only two values were checked, water's binding among O on Ru and CO's barrier to burning among O on Rh (with 0.44 of a layer, against the measured 0.5), and the mean absolute error was 0.18 eV (20% of the mean size) in rev-vdW-DF2, 0.33 (37%) in r²SCAN+rVV10, 0.18 (21%) in optB88-vdW and 0.27 (30%) in RPBE. These are too few for a pass."], "members": [{"member": "none", "rev-vdW-DF2": -1.39, "r²SCAN+rVV10": -1.46, "optB88-vdW": -1.25, "RPBE": -0.61}, {"member": "CO*, 4 in the cell, or 3.0 a nm²", "note": "Its own record lists doubts.", "rev-vdW-DF2": -1.65, "r²SCAN+rVV10": -1.85, "optB88-vdW": -1.38, "RPBE": -0.67}, {"member": "N(CH3)2*, 5 in the cell, or 3.7 a nm²", "note": "Its own record lists doubts. ", "rev-vdW-DF2": -1.27, "r²SCAN+rVV10": -1.57, "optB88-vdW": -1.12, "RPBE": -0.21}, {"member": "PF3*, 5 in the cell, or 3.7 a nm²", "note": "Its own record lists doubts. ", "rev-vdW-DF2": -0.81, "r²SCAN+rVV10": -0.9, "optB88-vdW": -0.74, "RPBE": 0.41}, {"member": "I*, 8 in the cell, or 5.9 a nm²", "note": "Its own record lists doubts.", "rev-vdW-DF2": 0.16, "r²SCAN+rVV10": 0.12, "optB88-vdW": 0.32, "RPBE": 1.34}, {"member": "Br*, 10 in the cell, or 7.4 a nm²", "note": "Its own record lists doubts. ", "r²SCAN+rVV10": 0.57, "optB88-vdW": 0.7, "RPBE": 1.91}, {"member": "Cl*, 12 in the cell, or 8.9 a nm²", "note": "On the lowest proposed path DFT found no saddle, and its products relaxed straight back to the reactants. The path may rise further, so the barrier is a lower bound for it. Its own record lists doubts. ", "rev-vdW-DF2": 0.76, "r²SCAN+rVV10": 0.74, "optB88-vdW": 0.9, "RPBE": 2.24}, {"member": "Si*, 12 in the cell, or 8.9 a nm²", "note": "Its own record lists doubts.", "rev-vdW-DF2": 0.05, "r²SCAN+rVV10": 0.0, "optB88-vdW": 0.07, "RPBE": 0.72}, {"member": "O*, 23 in the cell, or 17.0 a nm²", "note": "Its own record lists doubts. ", "r²SCAN+rVV10": 3.11, "optB88-vdW": 2.73, "RPBE": 3.61}, {"member": "F*, 24 in the cell, or 17.7 a nm²", "note": "Its own record lists doubts. ", "rev-vdW-DF2": 2.32, "r²SCAN+rVV10": 2.46, "optB88-vdW": 2.09, "RPBE": 3.49}]}]}